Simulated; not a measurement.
{"formula": "LaNiZn2Ga", "space_group": "P4/mmm", "property": "electric field gradients and quadrupole couplings", "method": {"name": "r²SCAN", "program": "our DFT code", "known_error": "In our tests on 74 crystals, 83 quadrupole couplings of various elements lay typically 10% from the measured ones, and within 25% four times in five, though small ones can be far off."}, "notes": ["The gradients are for atoms at rest. Vzz is the tensor's principal value of largest size. A coupling is the size of eQVzz/h, for the isotope's tabulated quadrupole moment Q (Stone, IAEA, INDC(NDS)-0833, 2021).", "The gradient at Ni is less sure than the known error says. In our repeats of gradients over 0.3 × 10²¹ V/m² that passed our other checks, our DFT code's and VASP's sizes differed by over a quarter at 17 of 48 sites of Ni and 12 of 44 of Ir, against 4% of all others."], "caution": "Some of these results are doubtful; see the notes after them.", "values": {"sites": {"La": {"Vzz_1e21_V_per_m2": null}, "Ni": {"Vzz_1e21_V_per_m2": 1.32, "asymmetry": 0.0, "isotope": "61Ni", "quadrupole_coupling_size_MHz": 5.16, "highest_NQR_line_MHz": 2.58}, "Zn": {"Vzz_1e21_V_per_m2": -8.94, "asymmetry": 0.09, "isotope": "67Zn", "quadrupole_coupling_size_MHz": 26.4, "highest_NQR_line_MHz": 7.9}, "Ga": {"Vzz_1e21_V_per_m2": -12.4, "asymmetry": 0.0, "Vzz_axis": "along c (towards a neighbouring Ni)", "isotope": "69Ga", "quadrupole_coupling_size_MHz": 51.1, "highest_NQR_line_MHz": 25.6}}}, "structure": {"cell": {"a": 4.597, "c": 4.533}, "sites": [["La", "1a", 0, 0, 0], ["Ni", "1d", 0.5, 0.5, 0.5], ["Zn", "2e", 0, 0.5, 0.5], ["Ga", "1c", 0.5, 0.5, 0]], "relaxed_in": "r²SCAN", "starting_structure": "a calculated one from the Alexandria database"}, "ground_state": {"method": "r²SCAN", "program": "our DFT code", "energy_above_hull_meV_per_atom": 91, "magnetic_order": "none"}, "notes_on_the_results": {"notes": ["In 10²¹ V/m², Vzz comes out as −0.03 (asymmetry 0.00) at La. That isn't given as a value, since it changes much with the k-points.", "By Löwdin's projections, Ga's p orbital along the axis of Vzz holds 0.99 electrons, and the two across it 0.84 each on average. These counts move charge from anions to cations, so they compare only between sites with like neighbours, and to about 0.03 electron. In our tests an imbalance of under 0.2 electron followed the gradient poorly.", "At Ni and Zn, a coarser mesh of k-points may change the gradient by up to a quarter, or by 0.04 × 10²¹ V/m² where it is small."]}, "run_times": {"this_property": ["Our DFT code, r²SCAN single point with electric field gradients, 2 runs (5 atoms): 31 s (1,936 k-points) and 55 s (4,050 k-points) on 4 vCPUs (Intel Xeon).", "Our DFT code, r²SCAN single point (5 atoms, 896 k-points): 41 s on 4 vCPUs (Intel Xeon).", "Together these used 8.5 vCPU-minutes."]}}